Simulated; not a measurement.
{"formula": "ZnS0.923O0.077", "space_group": "F-43m", "property": "random alloy", "of": {"alloy": "ZnS1-xOx", "x": 0.077}, "method": {"name": "r²SCAN on a special quasirandom cell of 130 atoms, at 0 K and without the entropy of mixing; the gap is HSE06's without spin–orbit coupling, self-consistent on one k-point, plus what a dense mesh adds in the end members, and with degenerate band edges averaged", "program": "The DFT code, and icet 4.0 for the arrangement", "known_error": "In our tests on 150 semiconductors to which it gave 1 to 4 eV, HSE06 missed the measured gap by 0.3 eV on average, and was up to about 1 eV too narrow in ionic ones; in 15 alloys, mostly of tetrahedral semiconductors, its bowing was 0.2 eV off on average."}, "notes": ["The gap with spin–orbit coupling is HSE06's, less the 0.02 eV that the coupling takes from the end members' gaps in r²SCAN, in proportion.", "In our tests two codes' mixing energies differed by up to 1.3 meV per atom, which here would be 0.04 eV in the interaction parameter.", "The distances are means over each shared site's 4 nearest atoms.", "The formation energy is relative to hcp Zn, orthorhombic S₈ and O₂ molecules.", "Our list of phases has no other structure of this formula, so none was compared."], "values": {"band_gap_eV": 2.92, "band_gap_with_spin_orbit_eV": 2.9, "gap_type": "direct", "valence_top_at": "Γ", "conduction_bottom_at": "Γ", "bowing_at_this_x_eV": 5.38, "end_members_gaps_in_this_structure_eV": {"ZnS": 3.38, "ZnO": 2.41}, "mixing_energy_meV_per_atom": 23.1, "interaction_parameter_eV_per_shared_site": 0.651, "formation_energy_eV_per_atom": -1.008, "density_g_per_cm3": 4.24, "volume_Å3_per_atom": 18.84, "volume_above_vegards_law_percent": -0.2, "mean_nearest_neighbour_distances_Å": {"Zn–S": 2.33, "Zn–O": 2.04}}, "structure": {"cell": {"a": 5.322}, "sites": [["Zn", "4a", 0, 0, 0], [{"S": 0.923, "O": 0.077}, "4c", 0.25, 0.25, 0.25]], "relaxed_in": "r²SCAN", "starting_structure": "one between the relaxed ZnS and ZnO, both begun in the structure of ZnS, which is a measured one from the Crystallography Open Database"}, "ground_state": {"method": "r²SCAN", "program": "dft", "energy_above_hull_meV_per_atom": 23}, "notes_on_the_results": {"notes": ["The structure is the supercell's average, in ZnS's symmetry, and the atoms lie up to 0.38 Å from its sites. A learned potential took the relaxation's first steps, and DFT finished it."]}, "run_times": {"this_property": ["r²SCAN single point, 6 runs (2 atoms): from 4 s (12×12×12 k-mesh) to 8 s (520 k-points) on 4 vCPUs, summing to 34 s.", "r²SCAN relaxation, 2 runs (2 atoms, 4 steps): 4 s (6×6×6 k-mesh) and 5 s (7×7×7 k-mesh) on 4 vCPUs.", "r²SCAN relaxation (130 atoms, 2×2×2 k-mesh, 3 steps): 1.9 min on 16 vCPUs (AMD EPYC).", "r²SCAN single point with band energies, 6 runs (2 atoms): from 3 s (7×7×7 k-mesh, bands at 2 k-points) to 5 s (65 k-points, bands at 1 k-point) on 4 vCPUs, summing to 26 s.", "r²SCAN single point with band energies (130 atoms, 1 k-point, bands at 1 k-point): 39 s on 16 vCPUs (AMD EPYC).", "The learned potential PET-MAD, first guess at the structure, which DFT may not use (2 atoms): 12 s on 4 vCPUs (AMD EPYC).", "The learned potential PET-MAD, relaxations of the shaken end members, with the choice of their supercell (130 atoms): 1.8 min on 4 vCPUs (AMD EPYC).", "HSE06 single point with band energies, 4 runs (2 atoms, bands at 1 k-point): from 7 s (65 k-points) to 10 s (6×6×6 k-mesh) on 16 vCPUs (AMD EPYC), summing to 34 s.", "icet and the learned potential PET-MAD, search for a special quasirandom structure, and its relaxation to start DFT from (130 atoms): 88 s on 4 vCPUs (AMD EPYC).", "r²SCAN+SOC single point with band energies, 2 runs (2 atoms, 65 k-points, bands at 1 k-point): 6 s each on 4 vCPUs (AMD EPYC).", "HSE06 single point with unfolded bands (130 atoms, 1 k-point, bands at 1 k-point): 17 min on 32 vCPUs (AMD EPYC).", "Together these used 10 vCPU-hours.", "Its runs, timed or not, include those on its pure end members."]}}